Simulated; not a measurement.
{"formula": "AlH3", "space_group": "R-3c", "property": "cell", "units": {"volume": "Å³ per atom", "a": "Å", "c": "Å"}, "notes": ["A calculated cell leaves out zero-point and thermal expansion, unless its method names them.", "The starting structure is a calculated one from the Materials Project, with 8 atoms in the primitive cell.", "A method without structure_from relaxed the crystal itself. Its time sums all of its runs on this crystal, with any search of magnetic orders. A method with structure_from starts from that ground state, whose runs its time leaves out, and so does one with relaxed_again_from, which then relaxes the crystal by its own method. Runs on elements and free atoms, which many crystals share, are mostly left out too. Machines differ, so like runs' times can differ severalfold. K-points are counted before symmetry."], "calculated": {"learned potentials": [{"method": "MACE-MPA-0 (a learned potential that was trained on PBE), at its own relaxed structure and not DFT's", "program": "UPET 0.3.1; MACE 0.3.16; ASE 3.30", "calculation": "a look by learned potentials", "values": {"volume": 8.94}, "vCPU_hours": 0.21, "longest_run": "The learned potentials MACE-MPA-0, PET-MAD, PET-OMat and PET-OMATPES, relaxation in each (24 atoms): 42 s on 4 vCPUs (AMD EPYC)", "time_is_shared_with": ["PET-MAD", "PET-OMATPES", "PET-OMat"]}, {"method": "PET-MAD (a learned potential that was trained on r²SCAN), at its own relaxed structure and not DFT's", "program": "UPET 0.3.1; MACE 0.3.16; ASE 3.30", "calculation": "a look by learned potentials", "values": {"volume": 8.53}, "vCPU_hours": 0.21, "longest_run": "The learned potentials MACE-MPA-0, PET-MAD, PET-OMat and PET-OMATPES, relaxation in each (24 atoms): 42 s on 4 vCPUs (AMD EPYC)", "time_is_shared_with": ["PET-OMATPES", "PET-OMat", "MACE-MPA-0"]}, {"method": "PET-OMat (a learned potential that was trained on PBE), at its own relaxed structure and not DFT's", "program": "UPET 0.3.1; MACE 0.3.16; ASE 3.30", "calculation": "a look by learned potentials", "values": {"volume": 8.74}, "vCPU_hours": 0.21, "longest_run": "The learned potentials MACE-MPA-0, PET-MAD, PET-OMat and PET-OMATPES, relaxation in each (24 atoms): 42 s on 4 vCPUs (AMD EPYC)", "time_is_shared_with": ["PET-MAD", "PET-OMATPES", "MACE-MPA-0"]}, {"method": "PET-OMATPES (a learned potential that was trained on r²SCAN), at its own relaxed structure and not DFT's", "program": "UPET 0.3.1; MACE 0.3.16; ASE 3.30", "calculation": "a look by learned potentials", "values": {"volume": 8.29}, "vCPU_hours": 0.21, "longest_run": "The learned potentials MACE-MPA-0, PET-MAD, PET-OMat and PET-OMATPES, relaxation in each (24 atoms): 42 s on 4 vCPUs (AMD EPYC)", "time_is_shared_with": ["PET-MAD", "PET-OMat", "MACE-MPA-0"]}], "the local density approximation": [{"method": "LDA", "program": "our DFT code", "values": {"volume": 7.78, "a": 4.295, "c": 11.687}, "vCPU_hours": 0.019, "longest_run": "Our DFT code, LDA relaxation (8 atoms, 5×5×5 k-mesh, 7 steps): 3 s on 4 vCPUs (AMD EPYC)"}], "GGAs": [{"method": "AM05", "program": "VASP 6.6.1", "values": {"volume": 8.17, "a": 4.378, "c": 11.812}}, {"method": "BLYP", "program": "our DFT code", "values": {"volume": 9.72, "a": 4.767, "c": 11.848}, "vCPU_hours": 0.021, "longest_run": "Our DFT code, BLYP relaxation (8 atoms, 5×5×5 k-mesh, 10 steps): 4 s on 4 vCPUs (AMD EPYC)"}, {"method": "PBE", "program": "VASP 6.6.1", "values": {"volume": 8.6, "a": 4.486, "c": 11.841}}, {"method": "PBE", "program": "our DFT code", "values": {"volume": 8.62, "a": 4.49, "c": 11.843}, "vCPU_hours": 0.018, "longest_run": "Our DFT code, PBE single point (8 atoms, 5×5×5 k-mesh, spin-polarised): 3 s on 4 vCPUs (AMD EPYC)"}, {"method": "PBEsol", "program": "our DFT code", "values": {"volume": 8.01, "a": 4.342, "c": 11.778}, "vCPU_hours": 0.023, "longest_run": "Our DFT code, PBEsol relaxation (8 atoms, 5×5×5 k-mesh, 7 steps): 4 s on 4 vCPUs (AMD EPYC)"}, {"method": "PBEsol", "program": "VASP 6.6.1", "values": {"volume": 8.01, "a": 4.341, "c": 11.781}}, {"method": "revPBE", "program": "our DFT code", "values": {"volume": 9.16, "a": 4.619, "c": 11.903}, "vCPU_hours": 0.02, "longest_run": "Our DFT code, revPBE relaxation (8 atoms, 5×5×5 k-mesh, 12 steps): 5 s on 4 vCPUs (AMD EPYC)"}, {"method": "RPBE", "program": "our DFT code", "values": {"volume": 9.41, "a": 4.677, "c": 11.922}, "vCPU_hours": 0.02, "longest_run": "Our DFT code, RPBE relaxation (8 atoms, 5×5×5 k-mesh, 10 steps): 5 s on 4 vCPUs (AMD EPYC)"}], "GGAs with dispersion forces": [{"method": "BEEF-vdW", "program": "VASP 6.6.1", "values": {"volume": 8.96, "a": 4.578, "c": 11.846}}, {"method": "optB86b-vdW", "program": "VASP 6.6.1", "values": {"volume": 8.33, "a": 4.416, "c": 11.836}}, {"method": "optB88-vdW", "program": "VASP 6.6.1", "values": {"volume": 8.49, "a": 4.461, "c": 11.818}}, {"method": "PBE+D3", "program": "our DFT code", "values": {"volume": 7.98, "a": 4.34, "c": 11.736}, "vCPU_hours": 0.023, "longest_run": "Our DFT code, PBE+D3 single point with band energies (8 atoms, 162 k-points, bands at 95 k-points): 4 s on 4 vCPUs (AMD EPYC)"}, {"method": "rev-vdW-DF2", "program": "VASP 6.6.1", "values": {"volume": 8.36, "a": 4.425, "c": 11.837}}, {"method": "revPBE+D3", "program": "our DFT code", "values": {"volume": 7.69, "a": 4.273, "c": 11.677}, "vCPU_hours": 0.024, "longest_run": "Our DFT code, revPBE+D3 relaxation (8 atoms, 5×5×5 k-mesh, 7 steps): 4 s on 4 vCPUs (AMD EPYC)"}, {"method": "rVV10", "program": "VASP 6.6.1", "values": {"volume": 8.64, "a": 4.497, "c": 11.832}}, {"method": "vdW-DF-cx", "program": "VASP 6.6.1", "values": {"volume": 8.18, "a": 4.377, "c": 11.838}}, {"method": "vdW-DF2", "program": "VASP 6.6.1", "values": {"volume": 9.29, "a": 4.662, "c": 11.85}}, {"method": "vdW-DF3-opt2", "program": "VASP 6.6.1", "values": {"volume": 8.28, "a": 4.406, "c": 11.822}}], "meta-GGAs": [{"method": "LAK", "program": "VASP 6.6.1", "values": {"volume": 8.74, "a": 4.537, "c": 11.768}}, {"method": "MS2", "program": "VASP 6.6.1", "values": {"volume": 8.17, "a": 4.393, "c": 11.723}}, {"method": "OFR2", "program": "VASP 6.6.1", "values": {"volume": 8.15, "a": 4.386, "c": 11.746}}, {"method": "revTPSS", "program": "VASP 6.6.1", "values": {"volume": 8.0, "a": 4.345, "c": 11.741}}, {"method": "r²SCAN", "program": "our DFT code", "values": {"volume": 8.34, "a": 4.434, "c": 11.761}, "vCPU_hours": 0.032, "longest_run": "Our DFT code, r²SCAN relaxation (8 atoms, 5×5×5 k-mesh, 6 steps): 6 s on 4 vCPUs (AMD EPYC)"}, {"method": "r²SCAN", "program": "VASP 6.6.1", "values": {"volume": 8.3, "a": 4.425, "c": 11.748}}, {"method": "r²SCAN", "program": "ABINIT 10.8.3", "values": {"volume": 8.33, "a": 4.432, "c": 11.757}}, {"method": "r²SCAN+D3", "program": "our DFT code", "values": {"volume": 8.11, "a": 4.379, "c": 11.719}, "vCPU_hours": 0.028, "longest_run": "Our DFT code, r²SCAN+D3 relaxation (8 atoms, 5×5×5 k-mesh, 7 steps): 5 s on 4 vCPUs (AMD EPYC)"}, {"method": "r²SCAN+D4", "program": "our DFT code", "values": {"volume": 8.18, "a": 4.396, "c": 11.736}, "vCPU_hours": 0.026, "longest_run": "Our DFT code, r²SCAN+D4 relaxation (8 atoms, 5×5×5 k-mesh, 7 steps): 5 s on 4 vCPUs (AMD EPYC)"}, {"method": "r²SCAN+rVV10", "program": "our DFT code", "values": {"volume": 8.19, "a": 4.396, "c": 11.753}, "vCPU_hours": 0.024, "longest_run": "Our DFT code, r²SCAN+rVV10 relaxation (8 atoms, 5×5×5 k-mesh, 6 steps): 4 s on 4 vCPUs (AMD EPYC)"}, {"method": "SCAN", "program": "VASP 6.6.1", "values": {"volume": 8.25, "a": 4.415, "c": 11.728}}], "hybrid functionals": [{"method": "B3LYP", "program": "our DFT code", "values": {"volume": 9.14, "a": 4.644, "c": 11.751}, "vCPU_hours": 0.13, "longest_run": "Our DFT code, B3LYP single point with band energies (8 atoms, 5×5×5 k-mesh, bands at 1 k-point): 12 s on 16 vCPUs (Intel Xeon)"}, {"method": "HSE06", "program": "our DFT code", "values": {"volume": 8.29, "a": 4.422, "c": 11.752}, "vCPU_hours": 0.1, "longest_run": "Our DFT code, HSE06 relaxation (8 atoms, 50 k-points, 6 steps): 11 s on 16 vCPUs (AMD EPYC)"}, {"method": "HSE06", "program": "VASP 6.6.1", "values": {"volume": 8.22, "a": 4.407, "c": 11.729}}, {"method": "HSE06+D3", "program": "our DFT code", "values": {"volume": 7.74, "a": 4.291, "c": 11.651}, "vCPU_hours": 0.084, "longest_run": "Our DFT code, HSE06+D3 relaxation (8 atoms, 4×4×4 k-mesh, 7 steps): 10 s on 16 vCPUs (AMD EPYC)"}, {"method": "HSEsol", "program": "our DFT code", "values": {"volume": 7.96, "a": 4.341, "c": 11.702}, "vCPU_hours": 0.28, "longest_run": "Our DFT code, HSEsol relaxation (8 atoms, 50 k-points, 5 steps): 41 s on 16 vCPUs (AMD EPYC)"}, {"method": "PBE0", "program": "our DFT code", "values": {"volume": 8.26, "a": 4.415, "c": 11.752}, "vCPU_hours": 0.1, "longest_run": "Our DFT code, PBE0 relaxation (8 atoms, 50 k-points, 6 steps): 9 s on 16 vCPUs (AMD EPYC)"}, {"method": "r²SCAN0", "program": "our DFT code", "values": {"volume": 8.18, "a": 4.4, "c": 11.708}, "vCPU_hours": 0.14, "longest_run": "Our DFT code, r²SCAN0 relaxation (8 atoms, 50 k-points, 7 steps): 17 s on 16 vCPUs (Intel Xeon)"}, {"method": "r²SCANh", "program": "our DFT code", "values": {"volume": 8.32, "a": 4.433, "c": 11.739}, "vCPU_hours": 0.082, "longest_run": "Our DFT code, r²SCANh relaxation (8 atoms, 50 k-points, 4 steps): 7 s on 16 vCPUs (Intel Xeon)"}]}, "without_a_value": [{"methods": ["r²SCAN-L in VASP"], "why": "Our set-up doesn't run it."}]}